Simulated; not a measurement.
{"formula": "HfPd6Sn", "space_group": "P4/mmm", "property": "plasma frequency and Fermi velocity", "method": {"name": "r²SCAN", "program": "The DFT code and BoltzTraP2 26.3.1", "known_error": "In our tests on 28 metals, its plasma frequencies missed the measured ones by 13% in the median and were mostly too high, most of all in the magnets Fe and FeSn, at 1.7 and 2.6 times the measured."}, "notes": ["BoltzTraP2 interpolated the bands from 165 irreducible k-points. The sums over the Fermi surface are at 300 K, without spin–orbit coupling. The plasma frequency is Drude's, unscreened. All electrons are taken to have one mean free path λ, which isn't calculated. Correlations that make electrons heavier are left out."], "values": {"plasma_frequency_eV": 3.24, "rms_fermi_velocity_1e5_m_per_s": 5.83, "resistivity_times_mean_free_path_1e-16_ohm_m2": 28.3, "lowest_plasma_frequency_eV": 3.03, "highest_plasma_frequency_eV": 3.34, "resistivity_times_mean_free_path_along_best_axis_1e-16_ohm_m2": 26.5, "resistivity_times_mean_free_path_along_worst_axis_1e-16_ohm_m2": 32.8}, "structure": {"cell": {"a": 3.994, "c": 7.978}, "sites": [["Hf", "1a", 0, 0, 0], ["Pd", "1c", 0.5, 0.5, 0], ["Pd", "1d", 0.5, 0.5, 0.5], ["Pd", "4i", 0, 0.5, 0.2455], ["Sn", "1b", 0, 0, 0.5]], "relaxed_in": "r²SCAN", "starting_structure": "a calculated one, made by putting other elements into a structure from the Materials Project or the Crystallography Open Database and relaxing it with the learned potential PET-OMat"}, "ground_state": {"method": "r²SCAN", "program": "dft", "energy_above_hull_meV_per_atom": 0, "magnetic_order": "none"}, "notes_on_the_results": {"notes": ["The plasma frequency is 3.34 eV in the ab plane and 3.03 along c, with a root mean square of 3.24. On their own k-mesh, these sums have 0.19 states per eV and atom at the Fermi level.", "The resistivity times λ is 26.5 × 10⁻¹⁶ Ω m² in the ab plane and 32.8 along c, with a harmonic mean of 28.3."]}, "run_times": {"this_property": ["r²SCAN single point with band energies, 2 runs (8 atoms, 384 k-points): 18 s (bands at 65 k-points) and 26 s (bands at 165 k-points) on 4 vCPUs (AMD EPYC).", "r²SCAN single point with band energies (8 atoms, 384 k-points, bands at 320 k-points): 15 s on 16 vCPUs (AMD EPYC).", "BoltzTraP2, band interpolation and Boltzmann transport, 2 runs (8 atoms, 7 bands): 6 s (165 irreducible k-points) and 7 s (65 irreducible k-points) on 4 vCPUs (AMD EPYC).", "Together these used 7.8 vCPU-minutes."]}}